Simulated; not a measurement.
{"formula": "Ba6In5N", "space_group": "R-3c", "property": "relaxed structure and formation energy", "method": {"name": "r²SCAN", "program": "dft", "known_error": "On alloys and other crystals with few anions or none in our tests, it missed measured formation enthalpies by 0.05 eV per atom and volumes by 1.5% on average. Its competing phases and elements may have used any of our builds. Put on one zero, their energies agreed within 0.13 meV per atom in nine of ten, but about one magnetic run in fifty ended in another state."}, "notes": ["A learned potential took the relaxation's first steps, and DFT finished it. No distortion of lower symmetry was looked for, except any that an order of spins or orbitals brings, so the crystal may be unstable against one.", "The states at the Fermi level are averaged over about 0.1 eV.", "A label such as In1 counts that element's sites, in the structure's order.", "The formation energy is relative to bcc Ba, tetragonal In and N₂ molecules.", "Our list of phases has no other structure of this formula, so none was compared."], "structure": {"cell": {"a": 8.281, "c": 44.312}, "sites": [["Ba", "36f", 0.0182, 0.45, 0.2017], ["In", "12c", 0, 0, 0.1934], ["In", "18e", 0.7867, 0, 0.25], ["N", "6b", 0, 0, 0]], "relaxed_in": "r²SCAN", "before_relaxation": {"source": "a measured one from the Crystallography Open Database", "space_group": "R-3c", "cell": {"a": 8.234, "c": 44.12}, "sites": [["Ba", "36f", 0.0161, 0.4497, 0.2017], ["In", "12c", 0, 0, 0.1935], ["In", "18e", 0.7854, 0, 0.25], ["N", "6b", 0, 0, 0]]}}, "values": {"formation_energy_eV_per_atom": -0.632, "energy_above_hull_meV_per_atom": 0, "cohesive_energy_eV_per_atom": 3.05, "band_gap_eV": 0.0, "states_at_fermi_level_per_eV_per_atom": 0.27, "unenhanced_sommerfeld_coefficient_mJ_per_K2_per_mol_of_atoms": 0.64, "density_g_per_cm3": 5.35, "volume_Å3_per_atom": 36.55, "magnetic_order": "antiferromagnetic", "kind_of_order_is_decided_in_this_method": true, "net_moment_μB_per_formula_unit": 0.0, "dimensions_of_bonding": 3, "is_polar": false, "nearest_neighbours_Å": {"Ba–N": 2.78, "In–In": 3.06}, "neighbours": {"Ba": "1 N at 2.78 Å, 5 In at 3.58 to 3.87 Å and 2 Ba at 3.87 Å", "In1": "3 In at 3.07 Å and 6 Ba (3 at 3.67 and 3 at 3.75 Å)", "In2": "4 In (2 at 3.06 and 2 at 3.07 Å) and 6 Ba (2 at 3.58, 2 at 3.77 and 2 at 3.87 Å)", "N": "6 Ba at 2.78 Å [NBa₆ octahedron]"}, "lowest_mixture_of_other_formulas": [{"formula": "Ba3InN", "space_group": "C2/m", "share_of_atoms": 0.417, "formation_energy_eV_per_atom": -0.602, "structure_is_from": "our own calculations"}, {"formula": "BaIn", "space_group": "Cmcm", "share_of_atoms": 0.333, "formation_energy_eV_per_atom": -0.579, "structure_is_from": "the Materials Project"}, {"formula": "BaIn2", "space_group": "Imma", "share_of_atoms": 0.25, "formation_energy_eV_per_atom": -0.655, "structure_is_from": "the Materials Project"}], "energy_above_that_mixture_meV_per_atom": -24}, "measured": ["Measured at 295 K: a = 8.234 Å and c = 44.120 Å (Zeitschrift für Kristallographie - New Crystal Structures 219, 349, 2004; COD 8100237). The relaxed volume is 1.6% larger. In the measured cell, the relaxed fractional coordinates put every atom within 0.02 Å of its measured place.", "Measured: volume 35.98 Å³/atom (293 K, diffraction)."], "notes_on_the_results": {"notes": ["The hull is built from a list of measured and predicted phases of these elements, in the same method. Most of those were relaxed by a learned potential and then loosely by DFT, which in a few left the potential's cell as it was. Unlike the crystal, the competing phases and elements weren't searched for opposed orders of spins that no one atom holds, which could lower some of them.", "The relaxed crystal is itself among the listed phases, one from the Materials Project, and the Materials Project or the COD lists a sample in its space group.", "Each spin is spread over several atoms or lies between them. The spin density's absolute value adds up to 1.62 μB per formula unit, and the moments within atomic spheres, without their signs, to 0.29. The state that counts as parallel spins has a net moment of 1.21 μB per formula unit. DFT often gives a metal weak moments that the real one lacks, so this one's may not be real."]}, "run_times": {"relaxation_and_ground_state": ["The learned potential PET-MAD, first guess at the structure, which DFT may not use (24 atoms): 13 s on 4 vCPUs (Intel Xeon).", "r²SCAN single point, 17 runs: from 22 s (24 atoms, 49 k-points, light settings) to 9.6 min (48 atoms, 18 k-points, spin-polarised, light settings) on 4 vCPUs, summing to 49 min.", "r²SCAN single point, 5 runs (spin-polarised): from 12 s (24 atoms, 49 k-points, light settings) to 8.0 min (48 atoms, 64 k-points) on 16 vCPUs, summing to 16 min.", "r²SCAN relaxation, 5 runs (24 atoms): from 16 s (49 k-points, 5 steps) to 2.3 min (108 k-points, spin-polarised, 4 steps) on 16 vCPUs, summing to 4.0 min.", "r²SCAN single point with band energies (24 atoms, 108 k-points, bands at 35 k-points, spin-polarised): 8.9 min on 4 vCPUs (Intel Xeon).", "Together these used 9.2 vCPU-hours."]}}